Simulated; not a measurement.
{"material": "amorphous SiO₂/largely crystalline HfO₂ with an oxide layer of 75% Tb and 25% Sc", "family": "dipole layers between amorphous silica and largely crystalline hafnia", "design": {"dopant": "Sc", "codopant": "Tb", "share": 75}, "added_cations_1e14_per_cm2": {"Sc": 1.81, "Tb": 5.44}, "method": "Learned potentials made this structure. NEP89 quenched the two films, and PET-MAD relaxed them, and then, with every mass set to 25 u, melted the middle of the stack at 5000 K, held it at 3200 K for 4.5 ps, cooled it to 1400 K in 9 ps and then to 100 K, and relaxed it. r²SCAN in our DFT code at 500 eV (PAW, Γ point, dipole correction) then relaxed it for up to 12 steps, towards 0.12 eV/Å. Atoms tagged 0 stayed where the potentials put them, and those tagged 2 moved as one body. The undoped stacks' and crystalline oxides' values were calculated beforehand in our DFT code, with the same PAW files. A threshold shift is the vacuum step of a blank, which is the same stack with a layer of HfO₂, less this stack's. The learned potential is poor for open 4f shells, so it melted Y in place of Tb, and only the DFT relaxation tells the two apart. There Tb is trivalent, with its 4f electrons held in the core, so their levels are left out of the gap.", "check_against_measurements": "This method missed its check: for six elements, differences between mean shifts were 0.32 V off, where 0.25 was allowed and predicting no change gives 0.44. That supports a large change's direction, and not its size. The other quantities are unchecked. Measured with Sc alone, in other stacks: −0.05 V for a whole film of its oxide, with fixed charge taken out (Adachi et al., ECS Transactions 11(4), 157, 2007). No measured shift was compared for Tb.", "limits": "There is no silicon channel, gate metal or fixed charge, and the layer was put at the interface by hand. The potentials have no explicit long-range electrostatics. PET-MAD's energies favour large dipoles more than r²SCAN's do, so it probably exaggerates differences between layers. The slab's free faces can set its gap. The melt's height is fixed by an assumed volume for each oxide, which the added thickness mostly repeats.", "note": "This is one small glass. Its step scatters from glass to glass by 0.6 to 1.2 V, depending on the layer, so only the mean of many is a prediction. A state's shares are as our DFT code divides it among the atoms, and another division would give other shares.", "caution": "Some of these results are doubtful; see the notes after them.", "zero_of_the_shifts": "The blank only adds HfO₂ to HfO₂, which should shift nothing, yet its vacuum step lies 0.26 ± 0.05 V from that of the stack with no layer, for an unknown cause. So the zero of these shifts is unsure by about that much, and those from the blank were mostly more negative than the measured ones. This layer's mean shift is negative from the blank and positive from the stack with no layer, so the calculation doesn't show which way it moves a threshold.", "threshold_shift_of_all_cells_V": {"mean": -0.254, "standard_error": 0.078, "cells": 127, "mean_from_the_stack_with_no_layer": 0.014}, "r2SCAN": {"vacuum_step_hafnia_less_silica_eV": -0.152, "slab_gap_eV": 4.31, "highest_filled_state_shares": {"O": 0.95, "Si": 0.01, "Hf": 0.03, "Tb": 0.01, "Sc": 0.0}, "lowest_empty_state_shares": {"O": 0.68, "Si": 0.21, "Hf": 0.02, "Tb": 0.06, "Sc": 0.03}, "threshold_shift_V": -1.244, "largest_force_left_eV_per_angstrom": 0.29, "dopants": {"Sc": {"effective_coordination_number": 3.93, "oxygen_bond_angstrom": 2.014, "share_of_its_oxygens_on_Si": 0.57, "share_of_its_oxygens_on_Hf": 0.43}, "Tb": {"effective_coordination_number": 5.2, "oxygen_bond_angstrom": 2.277, "share_of_its_oxygens_on_Si": 0.45, "share_of_its_oxygens_on_Hf": 0.5}}, "Si_O_Si_bridges": 42, "oxygens_on_one_Si": 12, "O_O_bonds": 0}, "structure_from_the_learned_potentials": {"cell_angstrom": [10.5, 10.5, 29.0], "elements": "O O Si O Si O O O O O Si Si O O O O O O O Si O O Si O O O O O Si O O O O Si O Si O Si O O Si O O O Si O O O Si O Si Si Si Si Si O O O O O O O O O Si Si Si Si O Si O Si O O O Hf O O O O O O O Hf Hf O O O O O Hf Hf O O O O O O Hf Hf O O Hf O Hf O O Hf Hf O Hf Hf O O Hf O Hf O O Hf O O O O O O Hf O Hf O O Hf O O O Hf O Hf Hf O O Hf Hf O O Tb O Tb Tb O Tb O O O O O O Sc O O O Sc Tb Tb", "tags": "11101100100001111100010011001010101110101001101101000000001100000111111121221212111222211121221111211111122112211222122221212222112211121122211211111111111111111111", "positions_angstrom": [[2.524, 3.269, 12.639], [10.309, 4.641, 9.622], [2.343, 0.39, 9.543], [2.556, 7.418, 8.742], [1.795, 1.844, 12.242], [6.768, 9.744, 14.587], [2.048, 0.667, 7.915], [3.734, 3.728, 5.982], [1.378, 9.603, 9.874], [0.396, 8.59, 7.698], [4.088, 7.032, 8.392], [5.14, 9.681, 6.863], [4.251, 5.845, 7.304], [0.272, 2.202, 12.604], [1.954, 8.633, 14.076], [6.488, 3.894, 12.542], [0.277, 7.279, 10.136], [0.731, 5.249, 12.008], [7.866, 5.01, 7.593], [4.957, 4.532, 6.666], [5.914, 10.472, 8.064], [8.129, 10.491, 9.55], [1.022, 4.642, 8.555], [4.654, 8.32, 7.602], [6.454, 1.916, 10.59], [6.062, 8.921, 10.056], [7.579, 8.41, 7.893], [7.849, 2.363, 8.332], [9.338, 1.527, 12.328], [9.134, 9.117, 5.821], [8.334, 1.878, 13.529], [1.551, 3.405, 7.644], [7.098, 4.299, 9.958], [1.189, 8.236, 9.046], [8.877, 6.141, 11.481], [10.264, 5.769, 10.802], [3.747, 8.368, 11.443], [7.139, 3.821, 8.412], [3.29, 5.651, 11.846], [9.204, 5.132, 5.45], [2.135, 4.83, 12.709], [6.347, 9.361, 5.787], [3.873, 10.435, 6.19], [2.371, 4.897, 9.497], [4.743, 9.493, 10.897], [7.524, 7.031, 5.706], [4.6, 3.794, 10.604], [1.941, 1.556, 10.614], [2.306, 0.413, 6.332], [3.881, 10.486, 9.909], [7.704, 5.474, 6.044], [7.001, 9.549, 8.888], [0.225, 5.644, 5.837], [2.143, 3.384, 6.102], [7.676, 8.526, 6.268], [5.615, 3.677, 7.883], [6.231, 4.824, 5.638], [2.024, 1.841, 5.598], [4.66, 6.319, 9.727], [9.024, 2.03, 10.807], [0.423, 7.21, 5.381], [0.58, 5.734, 7.431], [1.295, 9.807, 5.666], [1.266, 4.502, 5.273], [0.193, 8.676, 6.106], [3.741, 5.126, 10.35], [6.156, 3.495, 11.032], [7.854, 1.6, 9.799], [3.24, 0.053, 15.55], [6.106, 9.057, 13.287], [2.316, 0.61, 13.129], [1.986, 10.234, 14.541], [9.282, 6.944, 21.893], [2.696, 5.55, 17.959], [7.533, 9.696, 23.666], [5.785, 8.408, 23.286], [3.935, 0.438, 20.112], [2.287, 4.424, 21.703], [9.391, 2.752, 18.005], [4.036, 2.014, 23.725], [4.962, 8.095, 13.975], [4.507, 2.546, 15.671], [0.633, 8.477, 19.605], [9.289, 3.165, 23.291], [0.534, 0.58, 22.192], [5.79, 4.416, 21.706], [0.538, 2.014, 23.72], [5.515, 0.779, 17.955], [0.502, 0.491, 20.043], [6.79, 3.531, 17.528], [9.283, 8.408, 23.285], [9.312, 9.653, 19.552], [4.03, 9.698, 23.661], [7.534, 7.256, 23.713], [4.258, 3.326, 18.763], [7.614, 5.426, 20.121], [4.13, 5.566, 20.082], [7.206, 7.051, 15.74], [7.534, 5.825, 22.186], [3.68, 1.338, 17.049], [5.832, 5.669, 18.009], [9.039, 5.264, 15.082], [5.524, 9.876, 19.454], [8.702, 7.997, 18.799], [2.231, 9.682, 19.66], [4.032, 7.258, 23.712], [4.034, 4.453, 23.658], [2.523, 4.208, 19.394], [7.614, 1.678, 18.005], [0.53, 9.699, 23.657], [4.033, 5.827, 22.186], [4.26, 6.902, 18.408], [5.687, 8.501, 18.003], [7.538, 2.012, 23.727], [4.035, 0.58, 22.198], [0.536, 4.455, 23.654], [10.344, 6.929, 18.534], [5.788, 9.666, 21.708], [2.285, 6.946, 21.889], [5.789, 3.162, 23.293], [2.287, 1.694, 21.904], [0.761, 3.107, 19.662], [5.784, 6.94, 21.896], [2.132, 0.203, 17.974], [2.282, 9.67, 21.703], [9.287, 4.419, 21.703], [2.287, 3.166, 23.289], [5.788, 1.691, 21.911], [0.582, 1.666, 18.266], [7.447, 0.11, 19.842], [9.285, 1.694, 21.907], [7.536, 0.577, 22.2], [0.46, 5.597, 19.996], [2.159, 2.713, 17.44], [9.174, 5.333, 17.976], [2.283, 8.41, 23.282], [7.55, 2.848, 19.825], [6.046, 4.236, 19.523], [0.534, 5.829, 22.181], [7.539, 4.452, 23.661], [9.278, 9.669, 21.706], [9.288, 4.099, 19.61], [7.651, 5.294, 16.622], [0.535, 7.259, 23.708], [3.781, 8.435, 19.602], [7.64, 5.995, 13.574], [2.238, 5.664, 14.083], [4.385, 4.551, 16.506], [9.1, 8.419, 11.782], [7.637, 1.427, 16.022], [6.444, 2.562, 14.528], [5.457, 10.148, 12.241], [9.452, 7.788, 13.715], [0.535, 7.41, 16.82], [6.315, 4.65, 15.13], [4.252, 6.9, 16.371], [0.55, 0.16, 15.133], [3.288, 7.516, 13.152], [9.376, 0.276, 17.893], [7.072, 8.014, 12.51], [9.407, 10.414, 12.478], [5.705, 8.227, 15.994], [0.332, 6.708, 14.912], [8.909, 0.043, 14.902]]}, "structure_after_r2SCAN": {"cell_angstrom": [10.5, 10.5, 29.0], "elements": "O O Si O Si O O O O O Si Si O O O O O O O Si O O Si O O O O O Si O O O O Si O Si O Si O O Si O O O Si O O O Si O Si Si Si Si Si O O O O O O O O O Si Si Si Si O Si O Si O O O Hf O O O O O O O Hf Hf O O O O O Hf Hf O O O O O O Hf Hf O O Hf O Hf O O Hf Hf O Hf Hf O O Hf O Hf O O Hf O O O O O O Hf O Hf O O Hf O O O Hf O Hf Hf O O Hf Hf O O Tb O Tb Tb O Tb O O O O O O Sc O O O Sc Tb Tb", "tags": "11101100100001111100010011001010101110101001101101000000001100000111111121221212111222211121221111211111122112211222122221212222112211121122211211111111111111111111", "positions_angstrom": [[2.643, 3.411, 12.413], [10.344, 4.625, 9.659], [2.308, 0.404, 9.525], [2.556, 7.418, 8.742], [1.867, 2.003, 12.107], [6.934, 9.925, 14.346], [2.048, 0.667, 7.915], [3.734, 3.728, 5.982], [1.334, 9.613, 9.881], [0.396, 8.59, 7.698], [4.088, 7.032, 8.392], [5.14, 9.681, 6.863], [4.251, 5.845, 7.304], [0.377, 2.455, 12.504], [2.279, 8.979, 13.991], [6.525, 4.132, 12.472], [0.325, 7.254, 10.095], [0.76, 5.403, 12.065], [7.866, 5.01, 7.593], [4.957, 4.532, 6.666], [5.914, 10.472, 8.064], [8.103, 10.498, 9.567], [1.022, 4.642, 8.555], [4.654, 8.32, 7.602], [6.541, 2.001, 10.639], [5.969, 8.892, 9.962], [7.579, 8.41, 7.893], [7.849, 2.363, 8.332], [9.484, 1.667, 12.275], [9.134, 9.117, 5.821], [8.436, 2.034, 13.397], [1.551, 3.405, 7.644], [7.126, 4.361, 9.926], [1.189, 8.236, 9.046], [8.893, 6.219, 11.44], [10.261, 5.788, 10.801], [3.715, 8.428, 11.454], [7.139, 3.821, 8.412], [3.339, 5.791, 11.8], [9.204, 5.132, 5.45], [2.219, 4.934, 12.621], [6.347, 9.361, 5.787], [3.873, 10.435, 6.19], [2.386, 4.906, 9.494], [4.7, 9.512, 10.829], [7.524, 7.031, 5.706], [4.638, 3.84, 10.578], [1.909, 1.632, 10.499], [2.306, 0.413, 6.332], [3.838, 10.496, 9.839], [7.704, 5.474, 6.044], [7.001, 9.549, 8.888], [0.225, 5.644, 5.837], [2.143, 3.384, 6.102], [7.676, 8.526, 6.268], [5.615, 3.677, 7.883], [6.231, 4.824, 5.638], [2.024, 1.841, 5.598], [4.696, 6.341, 9.708], [9.153, 2.022, 10.71], [0.423, 7.21, 5.381], [0.58, 5.734, 7.431], [1.295, 9.807, 5.666], [1.266, 4.502, 5.273], [0.193, 8.676, 6.106], [3.767, 5.161, 10.334], [6.198, 3.579, 11.021], [7.897, 1.615, 9.809], [3.581, 0.369, 15.364], [6.388, 9.276, 12.991], [2.474, 0.842, 12.996], [2.257, 10.551, 14.466], [9.397, 7.099, 21.423], [2.764, 5.755, 17.523], [7.648, 9.852, 23.196], [5.9, 8.563, 22.817], [4.087, 0.586, 19.664], [2.402, 4.579, 21.233], [9.516, 2.887, 17.616], [4.151, 2.169, 23.255], [5.452, 8.015, 13.564], [4.67, 2.893, 15.442], [0.813, 8.642, 19.026], [9.404, 3.32, 22.821], [0.649, 0.735, 21.722], [5.905, 4.571, 21.236], [0.653, 2.169, 23.25], [5.726, 0.931, 17.623], [0.617, 0.641, 19.576], [6.996, 3.655, 17.04], [9.398, 8.564, 22.815], [9.479, 9.778, 19.091], [4.145, 9.853, 23.191], [7.649, 7.411, 23.243], [4.328, 3.307, 18.563], [7.694, 5.595, 19.581], [4.224, 5.722, 19.618], [7.425, 7.385, 15.48], [7.649, 5.98, 21.717], [3.944, 1.732, 16.868], [5.755, 5.745, 17.546], [8.608, 5.035, 14.69], [5.676, 9.997, 19.065], [8.852, 8.145, 18.306], [2.37, 9.891, 19.206], [4.146, 7.413, 23.243], [4.149, 4.608, 23.189], [2.592, 4.35, 18.955], [7.767, 1.791, 17.705], [0.645, 9.854, 23.187], [4.148, 5.982, 21.717], [4.316, 7.086, 17.951], [5.886, 8.582, 17.674], [7.653, 2.167, 23.258], [4.15, 0.735, 21.729], [0.651, 4.61, 23.184], [10.49, 7.066, 18.049], [5.903, 9.822, 21.238], [2.4, 7.101, 21.419], [5.904, 3.317, 22.823], [2.402, 1.849, 21.435], [0.861, 3.251, 19.254], [5.899, 7.095, 21.426], [2.354, 0.541, 17.613], [2.397, 9.825, 21.233], [9.402, 4.574, 21.233], [2.402, 3.321, 22.819], [5.902, 1.846, 21.442], [0.732, 1.856, 17.793], [7.624, 0.254, 19.412], [9.4, 1.85, 21.437], [7.651, 0.732, 21.73], [0.564, 5.743, 19.518], [2.272, 3.078, 17.068], [9.315, 5.484, 17.42], [2.398, 8.565, 22.812], [7.624, 3.035, 19.418], [6.071, 4.366, 19.1], [0.648, 5.984, 21.711], [7.654, 4.608, 23.191], [9.393, 9.824, 21.236], [9.372, 4.279, 19.136], [7.506, 5.597, 16.392], [0.65, 7.414, 23.239], [3.889, 8.608, 19.154], [7.362, 6.292, 13.296], [2.353, 5.562, 14.106], [3.998, 4.97, 15.728], [9.593, 8.576, 11.774], [7.747, 1.476, 15.783], [6.786, 3.063, 14.584], [5.471, 10.261, 12.072], [9.711, 7.774, 13.663], [0.664, 7.339, 16.287], [6.016, 5.208, 14.865], [4.25, 7.331, 15.9], [0.851, 0.552, 15.112], [3.478, 7.694, 13.284], [9.543, 0.383, 17.412], [7.495, 8.467, 12.156], [9.737, 10.584, 12.516], [5.891, 8.564, 15.666], [0.066, 6.178, 14.699], [9.157, 0.145, 14.889]]}, "notes_on_the_results": {"known_limit": "Where our DFT code holds a lanthanide's 4f shell in the core, it uses pslibrary's PAW files with an added f projector. That projector was set by agreement with VASP, so a repeat in VASP isn't wholly independent. "}, "run_times": ["melt and quench of 2 cells with the learned potential PET-MAD, 64 runs (164 atoms): 1,965 to 4,419 s each on 4 vCPUs (AMD EPYC, Intel Xeon).", "r²SCAN relaxation in our DFT code, 128 runs (164 atoms): 109 to 863 s each on 16 vCPUs (AMD EPYC, Intel Xeon).", "HSE06 single point in our DFT code, 4 runs (164 atoms): 542 to 845 s each on 16 vCPUs (AMD EPYC, Intel Xeon)."]}